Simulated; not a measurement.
{"formula": "NH4AgMoS4", "space_group": "I-4", "property": "effective masses", "method": {"name": "r²SCAN+rVV10 without spin–orbit coupling or phonons, as the bare bands' conductivity masses, averaged over each edge's carriers at 300 K", "program": "The DFT code and BoltzTraP2 26.3.1", "known_error": "In our tests against HSE06 with spin–orbit coupling, r²SCAN's mean masses were 8% off for the electrons of 12 semiconductors and 13% off for the holes of nine, which were mostly too light."}, "notes": ["A carrier's mass is the harmonic mean over directions.", "The distance to the next band is the least at one k-point, among the states within 0.1 eV of the edge.", "Coordinates of k are in the reciprocal axes of the conventional cell.", "The remaining notes are on the crystal's structure and ground state.", "r²SCAN+rVV10 puts Cu's and Ag's filled d levels too high, so such a compound's gap is typically 0.6 to 1.1 eV too narrow, and can close."], "caution": "Some of these results are doubtful; see the notes after them.", "values": {"electron_mass_mₑ": 2.1, "electron_masses_by_direction_mₑ": {"in the ab plane": 1.9, "along c": 2.8}, "electron_density_of_states_mass_mₑ": 2.3, "effective_density_of_conduction_states_at_300_K_per_cm3": 8.5e+19, "conduction_bottom_at": "zone-boundary point k = (1, 0, 0)", "distance_to_the_next_conduction_band_eV": 0.05, "hole_mass_mₑ": 2.0, "hole_masses_by_direction_mₑ": {"in the ab plane": 6.8, "along c": 0.82}, "hole_density_of_states_mass_mₑ": 8.3, "effective_density_of_valence_states_at_300_K_per_cm3": 6e+20, "valence_top_at": "near k = (0.47, 0.15, 0.51)", "distance_to_the_next_valence_band_eV": 0.04}, "structure": {"cell": {"a": 7.889, "c": 5.778}, "sites": [["Ag", "2a", 0, 0, 0], ["Mo", "2b", 0, 0, 0.5], ["N", "2c", 0, 0.5, 0.25], ["H", "8g", 0.0444, 0.4022, 0.3506], ["S", "8g", 0.121, 0.7976, 0.7069]], "relaxed_in": "r²SCAN+rVV10", "starting_structure": "a calculated one from the Materials Project"}, "ground_state": {"method": "r²SCAN+rVV10", "program": "dft", "energy_above_hull_meV_per_atom": 56, "magnetic_order": "none"}, "notes_on_the_results": {"notes": ["HSE06 puts the valence top at zone-boundary point k = (0.5, 0, 0.5), so the holes' masses may differ from these."]}, "run_times": {"this_property": ["r²SCAN+rVV10 single point with band energies, 2 runs (11 atoms, 45 k-points): 6 s (bands at 1 k-point) and 14 s (bands at 52 k-points) on 4 vCPUs (AMD EPYC).", "r²SCAN+rVV10 single point with band energies, 4 runs (11 atoms, 45 k-points): from 9 s (bands at 266 k-points) to 23 s (bands at 320 k-points) on 16 vCPUs (AMD EPYC), summing to 56 s.", "BoltzTraP2, band interpolation and Boltzmann transport (11 atoms, 4 bands, 553 irreducible k-points): 11 s on 4 vCPUs (Intel Xeon).", "Together these used 17 vCPU-minutes."]}}